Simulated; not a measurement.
{"formula": "Sr3Pt4Ge2", "space_group": "C2/m", "property": "Bader charges", "method": {"name": "r²SCAN, with Bader's analysis of the density", "program": "our DFT code", "known_error": "In our tests on over 100 crystals, our DFT code's and VASP's mean charges of an element differed by 0.01 e in the median, and by about 0.3 e at most, in perchlorates, where our DFT code's match a calculation with all the electrons."}, "notes": ["Sites are numbered by element in the order of the structure's list, and are given only where an element's atoms differ by 0.05 e or more.", "A Bader charge is not an oxidation state: in a salt it's usually smaller, and in an alloy it also counts how the atoms share the space.", "Our own script averages the atoms' charges, and gives any maximum of the density on a bond between two like atoms of a non-metal or metalloid to those atoms.", "Electrons between the atoms, as in an electride, count as an atom's unless the density has a maximum there.", "The values leave out spin–orbit coupling."], "values": {"mean_charges_e": {"Sr": 1.42, "Pt": -1.13, "Ge": 0.14}, "charges_of_unlike_sites_e": {"Pt1": -1.16, "Pt2": -1.1}, "mean_basin_volumes_Å3": {"Sr": 19.0, "Pt": 28.7, "Ge": 19.0}}, "structure": {"cell": {"a": 11.527, "b": 4.301, "c": 9.147, "beta": 112.14}, "sites": [["Sr", "2a", 0, 0, 0], ["Sr", "4i", 0.3841, 0, 0.3071], ["Pt", "4i", 0.163, 0, 0.4279], ["Pt", "4i", 0.2777, 0, 0.9306], ["Ge", "4i", 0.3394, 0, 0.701]], "relaxed_in": "r²SCAN", "starting_structure": "a calculated one from the Alexandria database"}, "ground_state": {"method": "r²SCAN", "program": "our DFT code", "energy_above_hull_meV_per_atom": 77, "magnetic_order": "none"}, "run_times": {"this_property": ["Our DFT code, r²SCAN single point with Bader charges (9 atoms, 480 k-points): 18 s on 16 vCPUs (AMD EPYC)."]}}